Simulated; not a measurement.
{"formula": "RbCdHfF7", "space_group": "Cmcm", "property": "spin–orbit splittings at the band edges", "method": {"name": "r²SCAN with spin–orbit coupling", "program": "dft", "known_error": "In our tests on 11 semiconductors with no atom heavier than tellurium, r²SCAN's split-off energies were typically 5% under the measured ones (in Carrier and Wei, arXiv:cond-mat/0403409), while its gaps are usually too narrow, and its spin splittings have had only one test against measurement (Sakano et al., arXiv:1205.3005)."}, "notes": ["The bands, and so the gap, were made self-consistent with spin–orbit coupling, with no atom moved.", "The crystal has an inversion, which with time reversal keeps every level twofold, so no band's spins are split.", "The remaining notes are on the crystal's structure and ground state.", "The gap of a halide in r²SCAN is typically 25 to 35% too narrow, by our tests."], "structure": {"cell": {"a": 6.805, "b": 11.065, "c": 8.504}, "sites": [["Rb", "4a", 0, 0, 0], ["Cd", "4c", 0, 0.3084, 0.25], ["Hf", "4c", 0, 0.694, 0.25], ["F", "4c", 0, 0.5106, 0.25], ["F", "8f", 0, 0.2954, 0.5142], ["F", "8g", 0.1768, 0.8492, 0.25], ["F", "8g", 0.2058, 0.142, 0.25]], "relaxed_in": "r²SCAN", "starting_structure": "a calculated one from the Materials Project"}, "values": {"r²SCAN_gap_without_the_coupling_eV": 6.02, "r²SCAN_gap_with_the_coupling_eV": 6.02, "valence_top_at": "Γ", "conduction_bottom_at": "Γ", "valence_spin_splitting_meV": 0, "valence_spin_splitting_coefficient_α_eV_Å": 0, "conduction_spin_splitting_meV": 0, "conduction_spin_splitting_coefficient_α_eV_Å": 0}, "ground_state": {"method": "r²SCAN", "program": "dft", "energy_above_hull_meV_per_atom": 0, "magnetic_order": "none"}, "notes_on_the_results": {"notes": ["Without the coupling, neither edge is a threefold level that lies clear of the other bands, so no split-off energy is given."]}, "run_times": {"this_property": ["r²SCAN+SOC single point with band energies (20 atoms, 36 k-points, with a search for the band edges over many further k-points): 27 s on 16 vCPUs (Intel Xeon)."]}}